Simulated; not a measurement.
{"formula": "Na5AtBr4", "space_group": "C2/m", "property": "spin–orbit splittings at the band edges", "method": {"name": "r²SCAN with spin–orbit coupling", "program": "dft", "known_error": "In our tests on 11 semiconductors with no atom heavier than tellurium, r²SCAN's split-off energies were typically 5% under the measured ones (in Carrier and Wei, arXiv:cond-mat/0403409), while its gaps are usually too narrow, and its spin splittings have had only one test against measurement (Sakano et al., arXiv:1205.3005)."}, "notes": ["The bands, and so the gap, were made self-consistent with spin–orbit coupling, with no atom moved.", "The crystal has an inversion, which with time reversal keeps every level twofold, so no band's spins are split.", "Coordinates of k are in the reciprocal axes of the conventional cell.", "The remaining notes are on the crystal's structure and ground state.", "Nearly all the compounds of At from which the hull is built are copies of like elements' compounds, so a missing competing phase is likelier than usual.", "Spin–orbit coupling, left out unless a result names it, is strong in At. In our r²SCAN tests it raised four astatides' formation energies by 0.2 eV per At atom, lowered KAtF₄'s by as much, and narrowed the astatides' gaps by up to 0.9 eV.", "The gap in r²SCAN+rVV10 is typically 20 to 30% too narrow, by our tests.", "With spin–orbit coupling a gap in r²SCAN+rVV10 is usually too narrow, so it needn't be nearer the real one than the gap without."], "structure": {"cell": {"a": 14.153, "b": 4.281, "c": 10.486, "beta": 119.34}, "sites": [["Na", "2a", 0, 0, 0], ["Na", "4i", 0.2059, 0, 0.8152], ["Na", "4i", 0.3899, 0, 0.612], ["At", "2c", 0, 0, 0.5], ["Br", "4i", 0.2006, 0, 0.2927], ["Br", "4i", 0.4014, 0, 0.0969]], "relaxed_in": "r²SCAN+rVV10", "starting_structure": "a guess, made by putting other elements into another crystal's structure, with its cell estimated from like compounds, by learned potentials and a fit to DFT's volumes"}, "values": {"r²SCAN_gap_without_the_coupling_eV": 3.57, "r²SCAN_gap_with_the_coupling_eV": 3.07, "valence_top_at": "Γ", "conduction_bottom_at": "Γ", "valence_spin_splitting_meV": 0, "valence_spin_splitting_coefficient_α_eV_Å": 0, "conduction_spin_splitting_meV": 0, "conduction_spin_splitting_coefficient_α_eV_Å": 0}, "ground_state": {"method": "r²SCAN+rVV10", "program": "dft", "energy_above_hull_meV_per_atom": 17, "magnetic_order": "none"}, "notes_on_the_results": {"notes": ["Without the coupling, the valence edge at the zone-boundary point k = (1, 0, −0.5) has three levels within 1.14 eV. With it, the second pair of levels there lies 896 meV lower than the first, and the third 1.92 eV lower. The closest fit to one threefold level has a split-off energy of 1.25 eV. That doesn't count as a value, since levels so far apart may be unrelated, and fit by chance.", "Without the coupling, the conduction edge isn't a threefold level that lies clear of the other bands, so it gets no split-off energy."]}, "run_times": {"this_property": ["r²SCAN single point, 2 runs (10 atoms): 8 s (36 k-points) and 19 s (144 k-points) on 4 vCPUs (Intel Xeon).", "r²SCAN single point with band energies (10 atoms, 36 k-points, bands at 87 k-points): 10 s on 16 vCPUs (Intel Xeon).", "r²SCAN single point with band energies (10 atoms, 36 k-points, bands at 21 k-points): 12 s on 4 vCPUs (Intel Xeon).", "r²SCAN+SOC single point with band energies (10 atoms, 36 k-points, with a search for the band edges over many further k-points): 2.1 min on 16 vCPUs (Intel Xeon).", "Together these used 39 vCPU-minutes."]}}